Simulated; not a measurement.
{"formula": "Sc2PdGe2", "space_group": "P4/mbm", "property": "electric field gradients and quadrupole couplings", "method": {"name": "r²SCAN", "program": "our DFT code", "known_error": "In our tests on 74 crystals, 83 quadrupole couplings of various elements lay typically 10% from the measured ones, and within 25% four times in five, though small ones can be far off."}, "notes": ["The gradients are for atoms at rest. Vzz is the tensor's principal value of largest size. A coupling is the size of eQVzz/h, for the isotope's tabulated quadrupole moment Q (Stone, IAEA, INDC(NDS)-0833, 2021).", "The gradient at Pd is what is left of large parts that cancel. In our repeats of gradients over 0.3 × 10²¹ V/m² that passed our other checks, our DFT code's and VASP's sizes differed by over a quarter at 3 of 36 sites of Pd and 12 of 55 of Pt."], "caution": "Some of these results are doubtful; see the notes after them.", "structure": {"cell": {"a": 6.57, "c": 4.136}, "sites": [["Sc", "4g", 0.1694, 0.6694, 0], ["Pd", "2b", 0, 0, 0.5], ["Ge", "4h", 0.3624, 0.8624, 0.5]], "relaxed_in": "r²SCAN", "starting_structure": "a calculated one from the Alexandria database"}, "values": {"sites": {"Sc": {"Vzz_1e21_V_per_m2": -1.95, "asymmetry": 0.02, "Vzz_axis": "at right angles to c", "isotope": "45Sc", "quadrupole_coupling_size_MHz": 10.4, "highest_NQR_line_MHz": 2.23}, "Pd": {"Vzz_1e21_V_per_m2": -3.99, "asymmetry": 0.0, "isotope": "105Pd", "quadrupole_coupling_size_MHz": 63.7, "highest_NQR_line_MHz": 19.1}, "Ge": {"Vzz_1e21_V_per_m2": -10.8, "asymmetry": 0.44, "isotope": "73Ge", "quadrupole_coupling_size_MHz": 51.3, "highest_NQR_line_MHz": 8.41}}}, "ground_state": {"method": "r²SCAN", "program": "our DFT code", "energy_above_hull_meV_per_atom": 27, "magnetic_order": "none"}, "notes_on_the_results": {"notes": ["Among the atoms of Sc, Vzz lies along 2 different directions.", "At Pd and Ge, a coarser mesh of k-points may change the gradient by up to a quarter, or by 0.04 × 10²¹ V/m² where it is small."]}, "run_times": {"this_property": ["Our DFT code, r²SCAN single point with electric field gradients (10 atoms, 2,268 k-points): 14 s on 16 vCPUs (AMD EPYC).", "Our DFT code, r²SCAN single point with electric field gradients (10 atoms, 1,024 k-points): 29 s on 4 vCPUs (AMD EPYC).", "Together these used 5.7 vCPU-minutes."]}}